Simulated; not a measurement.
{"series": "Si in place of Co at the asymmetric 61.9° boundary (1 -5 5)/(-7 -1 1) (Σ17) of CoSi2 (fluorite)", "what_changes": "the coverage", "about": "These values are gathered from the members' own records, and the series may have further members that aren't given here. A pair of members is compared in the methods that have both. The methods disagree on it if two put it in opposite orders, each by more than any stated margin, and it's otherwise too close to tell if one is within that margin. Signs are counted likewise. A percentage is null where the mean size is within the margin. Agreement between methods doesn't show that they're right.", "quantities": [{"quantity": "the added specific resistance at 300 K, in fΩ m²", "methods_and_checks": ["Plane-wave DFT, of one flat boundary in a small repeat, which r²SCAN relaxed from learned potentials' proposals. Clean, it has about 3.0 fΩ m² in r²SCAN. A resistance is from the Landauer transmission, and leaves out the perfect crystals' ballistic one. We found no usable measurement of what a known amount of an impurity adds to a boundary's resistance. On elemental metals' clean boundaries this method missed its lab check, as in earlier studies, since real polycrystals resisted up to several times as much. These energies haven't been compared with measurements."], "members": [{"member": "1.98 per nm²", "note": "The added resistance includes any change of the host's own form, which wasn't told apart from the guests' effect. Fewer than two of the independent searches ended on a form that r²SCAN puts within 0.03 J/m² of this one, so a lower one may well exist. Of the clean boundary. In r²SCAN, PBEsol and LAK: a crystal's potential in the slab strays from its bulk's by over 0.15 eV somewhere, so the slab may be too short.", "r²SCAN": -1.326, "PBEsol": -1.274, "LAK": -1.394}, {"member": "3.96 per nm²", "note": "The added resistance includes any change of the host's own form, which wasn't told apart from the guests' effect. Of the clean boundary. In r²SCAN, PBEsol and LAK: a crystal's potential in the slab strays from its bulk's by over 0.15 eV somewhere, so the slab may be too short.", "r²SCAN": -0.72, "PBEsol": -0.72, "LAK": -0.75}, {"member": "7.93 per nm²", "note": "The added resistance includes any change of the host's own form, which wasn't told apart from the guests' effect. Fewer than two of the independent searches ended on a form that r²SCAN puts within 0.03 J/m² of this one, so a lower one may well exist. The disturbed atoms spread over 12 Å, which leaves on average only 4 Å of undisturbed crystal between one boundary and the next, so thicker grains may give other values. In r²SCAN, PBEsol and LAK: a crystal's potential in the slab strays from its bulk's by over 0.15 eV somewhere, so the slab may be too short.", "r²SCAN": -0.11, "PBEsol": -0.2, "LAK": -0.02}], "agreement": {"margin": 0.05, "all methods": {"on_each_member's_sign": {"agree": 2, "disagree": 0, "too_close_to_tell": 1}, "on_each_pair's_order": {"agree": 3, "disagree": 0}}, "PBEsol against r²SCAN": {"on_each_member's_sign": {"agree": 3, "disagree": 0}, "on_each_pair's_order": {"agree": 3, "disagree": 0}, "mean_difference": -0.0127, "mean_absolute_difference_as_percent_of_the_mean_size": 6.6, "mean_absolute_difference_in_changes_between_members_as_percent_of_their_mean_size": 11.7}, "LAK against r²SCAN": {"on_each_member's_sign": {"agree": 2, "disagree": 0, "too_close_to_tell": 1}, "on_each_pair's_order": {"agree": 3, "disagree": 0}, "mean_difference": -0.00267, "mean_absolute_difference_as_percent_of_the_mean_size": 8.7, "mean_absolute_difference_in_changes_between_members_as_percent_of_their_mean_size": 13.0}}}, {"quantity": "the segregation energy from the bulk, in eV for each guest, which favours the boundary if negative", "methods_and_checks": ["Plane-wave DFT, of one flat boundary in a small repeat, which r²SCAN relaxed from learned potentials' proposals. Clean, it has about 3.0 fΩ m² in r²SCAN. A resistance is from the Landauer transmission, and leaves out the perfect crystals' ballistic one. We found no usable measurement of what a known amount of an impurity adds to a boundary's resistance. On elemental metals' clean boundaries this method missed its lab check, as in earlier studies, since real polycrystals resisted up to several times as much. These energies haven't been compared with measurements."], "members": [{"member": "1.98 per nm²", "note": "The added resistance includes any change of the host's own form, which wasn't told apart from the guests' effect. Fewer than two of the independent searches ended on a form that r²SCAN puts within 0.03 J/m² of this one, so a lower one may well exist. Of the clean boundary. In r²SCAN, PBEsol and LAK: a crystal's potential in the slab strays from its bulk's by over 0.15 eV somewhere, so the slab may be too short.", "r²SCAN": -0.72, "PBEsol": -0.88, "RPBE": -0.63}, {"member": "3.96 per nm²", "note": "The added resistance includes any change of the host's own form, which wasn't told apart from the guests' effect. Of the clean boundary. In r²SCAN, PBEsol and LAK: a crystal's potential in the slab strays from its bulk's by over 0.15 eV somewhere, so the slab may be too short.", "r²SCAN": -0.43, "PBEsol": -0.53, "RPBE": -0.41}, {"member": "7.93 per nm²", "note": "The added resistance includes any change of the host's own form, which wasn't told apart from the guests' effect. Fewer than two of the independent searches ended on a form that r²SCAN puts within 0.03 J/m² of this one, so a lower one may well exist. The disturbed atoms spread over 12 Å, which leaves on average only 4 Å of undisturbed crystal between one boundary and the next, so thicker grains may give other values. In r²SCAN, PBEsol and LAK: a crystal's potential in the slab strays from its bulk's by over 0.15 eV somewhere, so the slab may be too short.", "r²SCAN": -0.21, "PBEsol": -0.17, "RPBE": -0.23}], "agreement": {"margin": 0.1, "all methods": {"on_each_member's_sign": {"agree": 3, "disagree": 0}, "on_each_pair's_order": {"agree": 3, "disagree": 0}}, "PBEsol against r²SCAN": {"on_each_member's_sign": {"agree": 3, "disagree": 0}, "on_each_pair's_order": {"agree": 3, "disagree": 0}, "mean_difference": -0.0733, "mean_absolute_difference_as_percent_of_the_mean_size": 22.1, "mean_absolute_difference_in_changes_between_members_as_percent_of_their_mean_size": 39.2}, "RPBE against r²SCAN": {"on_each_member's_sign": {"agree": 3, "disagree": 0}, "on_each_pair's_order": {"agree": 3, "disagree": 0}, "mean_difference": 0.03, "mean_absolute_difference_as_percent_of_the_mean_size": 9.6, "mean_absolute_difference_in_changes_between_members_as_percent_of_their_mean_size": 21.6}}}]}